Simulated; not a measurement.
{"formula": "Ti2Ni2Al", "space_group": "P4_2/mnm", "property": "electric field gradients and quadrupole couplings", "method": {"name": "r²SCAN", "program": "our DFT code", "known_error": "In our tests on 74 crystals, 83 quadrupole couplings of various elements lay typically 10% from the measured ones, and within 25% four times in five, though small ones can be far off."}, "notes": ["The gradients are for atoms at rest. Vzz is the tensor's principal value of largest size. A coupling is the size of eQVzz/h, for the isotope's tabulated quadrupole moment Q (Stone, IAEA, INDC(NDS)-0833, 2021). A site's number counts its element's sites in the structure's order.", "The gradient at Ni is less sure than the known error says. In our repeats of gradients over 0.3 × 10²¹ V/m² that passed our other checks, our DFT code's and VASP's sizes differed by over a quarter at 17 of 48 sites of Ni and 12 of 44 of Ir, against 4% of all others."], "caution": "Some of these results are doubtful; see the notes after them.", "structure": {"cell": {"a": 6.712, "c": 6.113}, "sites": [["Ti", "4f", 0.1573, 0.1573, 0], ["Ti", "4g", 0.3175, 0.6825, 0], ["Ni", "8j", 0.371, 0.371, 0.2217], ["Al", "4d", 0, 0.5, 0.25]], "relaxed_in": "r²SCAN", "starting_structure": "a guess, made by putting other elements into another crystal's structure, and relaxing or resizing it with learned potentials"}, "values": {"sites": {"Ti1": {"Vzz_1e21_V_per_m2": 2.83, "asymmetry": 0.29, "isotope": "49Ti", "quadrupole_coupling_size_MHz": 16.9, "highest_NQR_line_MHz": 3.59}, "Ti2": {"Vzz_1e21_V_per_m2": 3.42, "asymmetry": 0.55, "isotope": "49Ti", "quadrupole_coupling_size_MHz": 20.4, "highest_NQR_line_MHz": 4.24}, "Ni": {"Vzz_1e21_V_per_m2": 3.84, "asymmetry": 0.36, "isotope": "61Ni", "quadrupole_coupling_size_MHz": 15.0, "highest_NQR_line_MHz": 7.68}, "Al": {"Vzz_1e21_V_per_m2": 2.06, "asymmetry": 0.0, "Vzz_axis": "along c", "isotope": "27Al", "quadrupole_coupling_size_MHz": 7.31, "highest_NQR_line_MHz": 2.19}}}, "ground_state": {"method": "r²SCAN", "program": "our DFT code", "energy_above_hull_meV_per_atom": 0, "magnetic_order": "none"}, "notes_on_the_results": {"notes": ["By Löwdin's projections, Al's p orbital along the axis of Vzz holds 0.79 electrons, and the two across it 0.98 each on average. These counts move charge from anions to cations, so they compare only between sites with like neighbours, and to about 0.03 electron. In our tests an imbalance of under 0.2 electron followed the gradient poorly.", "At Ti1, Ti2 and Ni, a coarser mesh of k-points may change the gradient by up to a quarter, or by 0.04 × 10²¹ V/m² where it is small."]}, "run_times": {"this_property": ["Our DFT code, r²SCAN single point with electric field gradients, 2 runs (20 atoms): 7 s (320 k-points) and 16 s (686 k-points) on 16 vCPUs (AMD EPYC).", "Our DFT code, r²SCAN single point (20 atoms, 320 k-points): 18 s on 16 vCPUs (AMD EPYC).", "Together these used 11 vCPU-minutes."]}}